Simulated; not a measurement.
{"property": "adsorption energy", "adsorbate": "H", "adsorbate_name": "hydrogen atom", "adsorbate_formula": "H", "surface": "TiN(111), with a full layer of O in the places of the next N", "series": ["Adsorption of single atoms on TiN(111), with a full layer of O in the places of the next N, changing the element", "Adsorption of H on TiN(111), changing how the surface is ended"], "definition": "The energy of the slab with one adsorbate, less those of the relaxed clean slab and the free adsorbate, so that a negative one means binding. It has no zero-point, thermal or spin–orbit term.", "method": "Plane-wave PAW DFT, with a dipole correction and Gaussian smearing of 0.2 eV, extrapolated to none. r²SCAN+rVV10 relaxed the slabs at a cutoff of 570 eV with a shifted 2×2 mesh, and their energies are single points with a shifted 3×3 mesh. rev-vdW-DF2, vdW-DF2 and RPBE each relaxed the lowest structure and its references again, with no search of its own (so a looser form may be lower in it) and with the slab scaled to its own lattice, at 510 eV (570 for vdW-DF2). The free adsorbate is in a box, at Γ with 0.01 eV of smearing. The DFT code's cutoffs are the middle of a smooth edge, and its single points have its search for lower electronic states. The slab's runs have no spin, and that with the adsorbate was tested for a magnetic state.", "slab": "The slab was cut from the bulk crystal, with 7 atomic layers, of which 4 are Ti. The lowest 3 are held at the bulk's places. A held layer of O covers its back. Its cell has 48 Ti, 36 N and 24 O, and one adsorbate on one side, which is 1.08 per nm².", "search": "The learned potential PET-MAD with D3 and another learned potential proposed poses from 128 starts and 8 further moves. DFT took a few steps in 8 trials, and went on to relax 3. The search didn't look for reactions with the surface or for sites beneath it, which may lie lower. Starts were put in contact, so a barrier may lie between the gas and a structure here.", "known_errors": "This sort of face wasn't checked against measurements. On others r²SCAN+rVV10 mostly bound small adsorbates too strongly, with mean errors of 23% for atoms, radicals and CO on bare metals, 31% for other molecules there and 41% on bare conducting compounds. Against the RPA on its own structures, on Cu, Ru, Mo and TiN, r²SCAN+rVV10 bound molecules more strongly by 0.42 eV on average (44%, in 38 cases), and atoms and radicals by 0.45 eV (12%, in 17). rev-vdW-DF2 did so by 21% and 13%. In 70 random cases, two searches that were at least as thorough as this one differed by over 0.05 eV in five (by up to 1.2 eV, or about 50%), and in a sixth only one of them found a minimum with the molecule whole. So a lower structure is missed in a few per cent or more. In 25 cases, 1.3 to 2 times the area moved the energy by 0.02 eV on average (1%), and 0.19 at most. On ten metallic faces two more held layers moved CO's and O's energies by 0.06 eV on average (2%), and by 0.13 at most.", "notes": ["The full, ordered layer is an idealised ending."], "adsorption_energy_eV": {"r²SCAN+rVV10": -2.37, "rev-vdW-DF2": -2.49, "vdW-DF2": -2.29, "RPBE": -2.24}, "agreement": "The 4 functionals agree on the sign. They span 0.25 eV, or 11% of r²SCAN+rVV10's value.", "the_same_from_half_of_H2_eV": {"r²SCAN+rVV10": -0.03, "rev-vdW-DF2": -0.06, "vdW-DF2": 0.16, "RPBE": 0.05}, "in_r²SCAN+rVV10": {"geometry": {"about": "A bond here is a distance within 0.4 Å of the sum of two covalent radii, or 0.3 Å with H.", "binding": "It is bonded to 1 O of the surface.", "bonds_to_the_surface": {"adsorbate H to surface O (which had bonds to 3 Ti)": {"ang": [0.96], "bond_index_ICOBI": [0.78]}}, "height_of_its_lowest_H_over_the_outermost_O_ang": 1.09, "largest_move_in_the_slab_but_for_H_ang": {"O": 0.14}, "shortest_distance_to_its_periodic_images_ang": 10.35}, "parts_of_the_energy_eV": {"straining_the_slab": 0.68, "joining_the_two_in_those_shapes": -3.05}, "rVV10's_term_within_the_whole_eV": -0.03, "bader_charges_e": {"net_on_the_adsorbate's_atoms": 0.63, "at_its_closest_bonds_before_and_after": {"surface O (which had bonds to 3 Ti)": [-1.19, -1.31]}}, "work_function_clean_and_covered_eV": [5.64, 5.08], "moments_muB": {"free_adsorbate": 1.0, "clean_slab": 0.0, "slab_with_the_adsorbate": 0.0, "of_which_on_the_adsorbate_by_hirshfeld": 0.0}, "vibrations": {"about": "Harmonic and unscaled. The slab is fixed. Modes against the surface are rough, and those under 100 cm⁻¹ aren't listed.", "adsorbed_per_cm": [3670, 625, 623], "change_of_zero_point_energy_on_adsorption_eV": 0.3}, "other_relaxed_structures": [{"binding": "It is bonded to 1 Ti of the surface. Within the slab 3 Ti–N bonds opened.", "closest_bonds": ["adsorbate H to surface Ti (which had 3 N and 3 O among its neighbours), 1.69 Å"], "energy_from_the_same_zero_eV": -1.67}], "structure": {"about": "In Å, from the slab's nearest atom, with z along the outward normal.", "cell_ang": [[10.347, 0.0, 0.0], [-5.174, 8.961, 0.0], [0.0, 0.0, 26.0]], "adsorbate": ["H 0.00 0.00 0.96"], "nearest_atoms_of_the_slab": ["O 0.00 0.00 0.00", "Ti 0.89 -1.55 -1.14", "Ti -1.79 0.00 -1.15", "Ti 0.90 1.56 -1.14", "O 2.59 -1.49 -0.13", "O 2.58 1.49 -0.13", "O -0.01 2.98 -0.13", "O -0.01 -2.99 -0.13", "O -2.59 1.50 -0.13", "O -2.59 -1.50 -0.13", "N -0.86 -1.49 -2.31", "N 1.72 0.00 -2.31", "N -0.86 1.49 -2.31"]}}, "as_the_other_functionals_relaxed_it": {"rev-vdW-DF2": {"lattice_longer_by_percent": 0.1, "bond_from_its_H_to_O_ang": 0.97}, "vdW-DF2": {"lattice_longer_by_percent": 2.5, "bond_from_its_H_to_O_ang": 0.97}, "RPBE": {"lattice_longer_by_percent": 1.2, "bond_from_its_H_to_O_ang": 0.97}}, "orbital_levels_from_the_vacuum_eV": {"about": "An empty level within 1.2 eV of the vacuum is left out.", "r²SCAN+rVV10": {"free_adsorbate": {"highest_filled": -7.98}}}, "runs_below": "They are those on the slab with its adsorbate, and any that ran out of memory. The references' had like inputs, and are left out with their warnings. The first steps were stopped after six on purpose, which the DFT code can call a failure.", "run_times": ["relaxations with a learned potential, and not DFT (109 atoms): 5 s on one shared H100.", "search for poses with the learned potential PET-MAD-S 1.6.0 and D3 (109 atoms): 333 s on 16 vCPUs (AMD EPYC).", "r²SCAN+rVV10 first steps from several poses in the DFT code, 2 runs (109 atoms): 681 to 1,103 s each on 8 vCPUs (AMD EPYC, Intel Xeon).", "r²SCAN+rVV10 relaxation (109 atoms): 197 s on 8 vCPUs (AMD EPYC).", "r²SCAN+rVV10 forces at displaced structures, for vibrations, in the DFT code (109 atoms): 444 s on 8 vCPUs (AMD EPYC).", "r²SCAN+rVV10 single point (109 atoms): 1,030 s on 16 vCPUs (AMD EPYC).", "r²SCAN+rVV10 single point (109 atoms): 392 s on 8 vCPUs (AMD EPYC).", "rev-vdW-DF2 relaxation (109 atoms): 95 s on 8 vCPUs (AMD EPYC).", "rev-vdW-DF2 single point (109 atoms): 78 s on 8 vCPUs (AMD EPYC).", "vdW-DF2 relaxation (109 atoms): 129 s on 8 vCPUs (AMD EPYC).", "vdW-DF2 single point (109 atoms): 166 s on 8 vCPUs (AMD EPYC).", "RPBE relaxation (109 atoms): 82 s on 8 vCPUs (AMD EPYC).", "RPBE single point (109 atoms): 84 s on 8 vCPUs (AMD EPYC)."]}